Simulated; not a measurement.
{"formula": "HfTiN2", "space_group": "R-3m", "property": "surface energy and work function", "of": {"face": "(0 0 0 1)", "termination": "half a plane of Ti, with N at 1.22 Å beneath it as cut"}, "method": {"name": "r²SCAN on a slab", "program": "dft", "known_error": "In our r²SCAN tests, work functions were 0.2 eV too low on average and up to 0.7 (37 faces of 16 crystals), and five elements' mean surface energies within 21% of measurement; compounds' are untested."}, "notes": ["The surface stress is rough: in our test on one face of a metal, it went from 0.8 to 1.9 N/m with the mesh and the thickness.", "The cut leaves half of one plane on each side, and a face that ends in a whole plane can have very different values.", "The cut breaks 35.6 Hf–Ti (3.10 Å), 35.6 Ti–N (2.18 Å) and 23.7 Ti–Ti (3.12 Å) bonds per nm², for the two new faces together.", "The slab is bare and stoichiometric. A learned potential (PET-OMat) chose its cut and starting positions, from which r²SCAN relaxed it. A reconstruction may have been missed, and no other thickness was tried.", "The values leave out spin–orbit coupling."], "structure": {"cell": {"a": 3.119, "c": 15.106}, "sites": [["Hf", "3a", 0, 0, 0], ["Ti", "3b", 0, 0, 0.5], ["N", "6c", 0, 0, 0.2474]], "relaxed_in": "r²SCAN", "starting_structure": "a calculated one from the Materials Project", "slab": {"atoms": 24, "thickness_A": 15.1, "surface_cell": {"a": 3.12, "b": 5.4, "gamma": 90.0}}}, "values": {"surface_energy_J_per_m2": 2.95, "work_function_eV": 3.72, "tensile_surface_stress_averaged_over_directions_N_per_m": -1.3, "outer_atoms_move_out_from_slab_middle_A": {"Ti": -0.28}}, "ground_state": {"method": "r²SCAN", "program": "dft", "energy_above_hull_meV_per_atom": 41, "magnetic_order": "none"}, "run_times": {"this_property": ["The learned potential PET-OMat, first guess at the structure, which DFT may not use (4 atoms): 7 s on 4 vCPUs (Intel Xeon).", "The learned potential PET-OMat, screening and relaxations of candidate slabs, 3 runs (at most 112 atoms): from 27 s (1 face) to 54 s (12 faces) on 16 vCPUs, summing to 1.9 min.", "r²SCAN relaxation in a fixed cell (28 atoms, 72 k-points, cell with vacuum, 6 steps): 4.2 min on 4 vCPUs (AMD EPYC 7R13).", "r²SCAN single point, 2 runs: 66 s (4 atoms, 4,860 k-points) and 79 s (28 atoms, 162 k-points, cell with vacuum) on 4 vCPUs.", "r²SCAN relaxation in a fixed cell, 3 runs (cell with vacuum): from 25 s (24 atoms, 84 k-points, 5 steps) to 80 s (48 atoms, 42 k-points, 6 steps) on 16 vCPUs (AMD EPYC), summing to 2.9 min.", "r²SCAN single point, 5 runs: from 31 s (24 atoms, 180 k-points, cell with vacuum) to 93 s (48 atoms, 99 k-points, cell with vacuum) on 16 vCPUs (AMD EPYC), summing to 4.3 min.", "r²SCAN single point (4 atoms, 4,950 k-points): 48 s on 4 vCPUs (AMD EPYC).", "Together these used 2.9 vCPU-hours.", "These runs were for 4 cuts of its faces together."]}}